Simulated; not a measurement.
{"formula": "UHICl", "space_group": "R3m", "property": "magnetic ordering temperature, exchange couplings and magnons", "method": {"name": "r²SCAN+rVV10 fit to collinear orders' energies, with a classical Monte Carlo", "program": "The DFT code and UppASD 6.0.2", "known_error": "Our tests had too few crystals with such spins to give its error."}, "notes": ["These values belong to the calculated collinear order, which may well not be the real one, and another order would have others.", "The couplings are from the energies of collinear orders, with the relaxed crystal held. 14 runs were made, in cells of up to 16 atoms. The k-meshes have 24 to 64 points.", "The Curie–Weiss temperature is much rougher than an ordering temperature, and can have the wrong sign where couplings compete.", "With the same couplings, quantum spins S would have mean-field and Curie–Weiss temperatures (S + 1)/S times as large as these classical ones.", "The remaining notes are on the crystal's structure and ground state.", "A partly filled 5f shell has several states in r²SCAN, and a calculation can end in one that is up to 0.1 eV per atom above the lowest, with another gap and another ranking of the magnetic orders.", "The ground state's moments on uranium are the spins alone, without the orbital moments that spin–orbit coupling brings. The real moments on uranium, and their order, may be quite different, or they may vanish.", "r²SCAN puts the filled 5f levels of uranium too high and the empty ones too low, so the real gap may be much wider than r²SCAN's, as it was by 1.5 to 2 eV in our tests of three dioxides.", "With spin–orbit coupling a gap in r²SCAN+rVV10 is usually too narrow, so it needn't be nearer the real one than the gap without.", "r²SCAN+rVV10 can choose the wrong magnetic order, or give one to a crystal that really has none."], "caution": "Some of these results are doubtful; see the notes after them.", "values": {"neel_temperature_K": null}, "structure": {"cell": {"a": 4.012, "c": 21.362}, "sites": [["U", "3a", 0, 0, 0], ["H", "3a", 0, 0, 0.3361], ["I", "3a", 0, 0, 0.7702], ["Cl", "3a", 0, 0, 0.5856]], "relaxed_in": "r²SCAN+rVV10", "starting_structure": "a calculated one from the Alexandria database"}, "ground_state": {"method": "r²SCAN+rVV10", "program": "dft", "energy_above_hull_meV_per_atom": 15, "magnetic_order": "antiferromagnetic"}, "notes_on_the_results": {"notes": ["The fit is too poor for any of the figures below to be given as a value. Such a misfit comes from couplings of more than two spins, from orbitals that are filled differently in different orders, or from longer couplings than could be fitted.", "They are fitted to E = −Σ J e·e over pairs of unit vectors, so a positive J favours parallel spins. There are 4 couplings, out to 8.0 Å, which take in those of longer bonds. Of the couplings, 2 are too small to tell from none, and taken as none. The fit misses the energies by 1.9 meV per spin, where those energies span 22 meV per spin. The spins are U 3.0 μB, by the orders' net moments. Spin–orbit coupling is left out, and the functional describes the f moments of U badly, so what follows may be far from the truth.", "The chief couplings in meV, each with the first atom's number of such neighbours and how their spins lie: U–U −6.36 (6 at 4.01 Å, 67% opposed), +2.50 (6 at 6.95 Å, 33% opposed).", "All of one atom's couplings add up to: U +17.7 meV. In such a sum each counts as positive where it favours this order. In the model, parallel spins lie 20 meV per spin above this order, with the structure held.", "Cooled in UppASD, the model ends in a spiral or canted state, 8.2 meV per spin below this order. That gain is 48.0% of the cooled state's energy. In that state the U–U pairs at 4.01 Å that are parallel in this order have a mean cosine of −0.50, and the U–U pairs at 4.01 Å that are opposed in this order have a mean cosine of −0.50.", "In a classical Monte Carlo (UppASD) the cooled state orders at 63 K, against 132 K in mean field. That state isn't the collinear order that was calculated. In one direction its order has next to no stiffness, since its layers or chains are hardly coupled or since couplings cancel, and a lone layer or chain of such spins never quite orders. So the Monte Carlo's figure is only an estimate: the temperature at which the order spreads across the finite sample that was simulated, or across one of its layers. Whether and where the real crystal orders would depend on its anisotropy and on quantum fluctuations, which are left out. The Curie–Weiss temperature is −89 K for these classical spins."]}, "run_times": {"this_property": ["r²SCAN+rVV10 single point, 8 runs (spin-polarised): from 75 s (8 atoms, 64 k-points) to 8.2 min (8 atoms, 50 k-points) on 4 vCPUs (Intel Xeon), summing to 28 min.", "r²SCAN+rVV10 single point, 6 runs (16 atoms, spin-polarised): from 1.8 min (30 k-points) to 7.3 min (36 k-points) on 16 vCPUs (Intel Xeon), summing to 27 min.", "UppASD, classical Heisenberg Monte Carlo temperature scan with the model's ground state (4 spins and 24 couplings per cell, supercells of some thousands of spins): 82 s on 16 vCPUs (AMD EPYC).", "Together these used 9.3 vCPU-hours."]}}